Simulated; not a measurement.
{"formula": "Cs5SbSe4Br2", "space_group": "Amm2", "property": "relaxed structure and formation energy", "method": {"name": "r²SCAN+rVV10", "program": "dft"}, "notes": ["A learned potential took the relaxation's first steps, and DFT finished it. No distortion of lower symmetry was looked for, except any that an order of spins or orbitals brings, so the crystal may be unstable against one.", "The values with spin–orbit coupling rest on a further run, with no atom moved. All the others leave it out.", "The hull is built from a list of measured and predicted phases of these elements, in the same method. Most of those were relaxed by a learned potential and then loosely by DFT, which in a few left the potential's cell as it was.", "A label such as Cs1 counts that element's sites, in the structure's order.", "Our list of phases has no other structure of this formula, so none was compared.", "The gap in r²SCAN+rVV10 is typically 20 to 30% too narrow, by our tests."], "values": {"formation_energy_eV_per_atom": -1.336, "energy_above_hull_meV_per_atom": 75, "cohesive_energy_eV_per_atom": 3.04, "band_gap_eV": 2.06, "gap_is_direct": true, "least_direct_gap_eV": 2.06, "density_g_per_cm3": 3.92, "volume_Å3_per_atom": 44.55, "magnetic_order": "none", "formation_energy_with_spin_orbit_eV_per_atom": -1.334, "band_gap_with_spin_orbit_eV": 2.04, "least_direct_gap_with_spin_orbit_eV": 2.04, "dimensions_of_bonding": 3, "is_polar": true, "nearest_neighbours_Å": {"Sb–Se": 2.48, "Cs–Se": 3.52, "Cs–Br": 3.55}, "neighbours": {"Cs1": "4 Br (2 at 3.55 and 2 at 3.62 Å) and 2 Se at 3.56 Å", "Cs2": "4 Se at 3.52 to 3.83 Å and 2 Br at 3.60 and 3.63 Å", "Sb": "4 Se (2 at 2.48 and 2 at 2.49 Å) [SbSe₄ tetrahedron]", "Se1": "1 Sb at 2.49 Å and 5 Cs (1 at 3.56, 2 at 3.81 and 2 at 3.83 Å)", "Se2": "1 Sb at 2.48 Å and 4 Cs (2 at 3.52 and 2 at 3.64 Å)", "Br": "6 Cs at 3.55 to 3.63 Å"}, "lowest_mixture_of_other_formulas": [{"formula": "Cs3SbSe4", "space_group": "Pnma", "share_of_atoms": 0.667, "formation_energy_eV_per_atom": -1.086, "structure_is_from": "the Materials Project"}, {"formula": "CsBr", "space_group": "Pm-3m", "share_of_atoms": 0.333, "formation_energy_eV_per_atom": -2.06, "structure_is_from": "the Materials Project"}], "energy_above_that_mixture_meV_per_atom": 75}, "structure": {"cell": {"a": 10.875, "b": 11.534, "c": 8.524}, "sites": [["Cs", "2a", 0, 0, 0], ["Cs", "8f", 0.2599, 0.1882, 0.4893], ["Sb", "2b", 0.5, 0, 0.9602], ["Se", "4c", 0.3122, 0, 0.1274], ["Se", "4e", 0.5, 0.1721, 0.786], ["Br", "4d", 0, 0.2411, 0.7407]], "relaxed_in": "r²SCAN+rVV10", "before_relaxation": {"source": "a calculated one from the Alexandria database", "space_group": "Amm2", "cell": {"a": 10.956, "b": 12.15, "c": 8.748}, "sites": [["Cs", "2a", 0, 0, 0], ["Cs", "8f", 0.2617, 0.1947, 0.4899], ["Sb", "2b", 0.5, 0, 0.9641], ["Se", "4c", 0.3124, 0, 0.1308], ["Se", "4e", 0.5, 0.1649, 0.791], ["Br", "4d", 0, 0.2366, 0.7423]]}}, "notes_on_the_results": {"notes": ["The formation energy is relative to bcc Cs, rhombohedral Sb, trigonal Se and solid Br₂.", "No moments survive from a start with parallel spins.", "The band gap is direct, at the zone-boundary point k = (0, 1, 0). Here k is in the reciprocal axes of the conventional cell."], "on_the_method": {"known_error": "On compounds with a large volume per atom in our tests, it missed measured formation enthalpies by 0.06 eV per atom and volumes by 1.7% on average. Its competing phases and elements may have used any of our builds. Put on one zero, their energies agreed within 0.13 meV per atom in nine of ten, but about one magnetic run in fifty ended in another state."}}, "run_times": {"relaxation_and_ground_state": ["The learned potential PET-MAD, first guess at the structure, which DFT may not use (12 atoms): 12 s on 4 vCPUs (Intel Xeon).", "r²SCAN+rVV10 single point, 2 runs (12 atoms): 18 s (16 k-points) and 64 s (24 k-points, spin-polarised) on 4 vCPUs (Intel Xeon).", "r²SCAN+rVV10 relaxation, 2 runs (12 atoms): 12 s (96 k-points, 2 steps) and 14 s (24 k-points, 6 steps) on 16 vCPUs (Intel Xeon).", "r²SCAN+rVV10 single point with band energies (12 atoms, 24 k-points, bands at 42 k-points): 25 s on 16 vCPUs (Intel Xeon).", "r²SCAN+rVV10 single point with band energies (12 atoms, 24 k-points, bands at 10 k-points): 39 s on 4 vCPUs (Intel Xeon).", "r²SCAN+rVV10+SOC single point with band energies (12 atoms, 16 k-points, bands at 8 k-points): 9 s on 16 vCPUs (AMD EPYC).", "Together these used 25 vCPU-minutes."]}}